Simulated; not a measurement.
{"formula": "Fe3Co4Zn", "space_group": "P4/mmm", "property": "electric field gradients and quadrupole couplings", "method": {"name": "r²SCAN", "program": "dft", "known_error": "In our tests on 74 crystals, none a known magnet or with a U, 83 quadrupole couplings lay typically 10% from the measured ones, but small ones can be far off, and in four salts with nearly degenerate d orbitals Fe's Mössbauer splittings were mostly 1.6 to 3 times too large."}, "notes": ["The gradients are those of the magnetic state, whose order, uneven filling of the orbitals or slight distortion can give a site a gradient or an asymmetry that the structure's symmetry forbids.", "The remaining notes are on the crystal's structure and ground state.", "r²SCAN puts the magnetic metals Cr, Fe and Co too low in energy beside many of their compounds, so one that has been made can seem unstable, most of all where that element is among its competing phases.", "r²SCAN can give a metal moments that are too large, or that the real one lacks, and can choose the wrong order."], "caution": "Some of these results are doubtful; see the notes after them.", "values": {"sites": null}, "structure": {"cell": {"a": 4, "c": 5.669}, "sites": [["Fe", "1a", 0, 0, 0], ["Fe", "1b", 0, 0, 0.5], ["Fe", "1c", 0.5, 0.5, 0], ["Co", "4i", 0, 0.5, 0.2423], ["Zn", "1d", 0.5, 0.5, 0.5]], "relaxed_in": "r²SCAN", "starting_structure": "a calculated one from the Alexandria database"}, "ground_state": {"method": "r²SCAN", "program": "dft", "energy_above_hull_meV_per_atom": 29, "magnetic_order": "ferromagnetic"}, "notes_on_the_results": {"notes": ["The gradients are for atoms at rest. Vzz is the tensor's principal value of largest size, in 10²¹ V/m², and η its asymmetry. C_Q is the size of eQVzz/h, for ⁵⁹Co, which has spin 7/2 and Q = +420 mb (Stone, IAEA, INDC(NDS)-0833, 2021). A site's number counts its element's sites in the structure's order. None is given as a value, since a gradient at Co didn't settle.", "The gradient at Co didn't settle, since its Vzz of about +0.11 changes by 0.04 on a coarser mesh of k-points.", "Vzz at other sites: Fe1 −0.34, Fe2 −1.53, Fe3 +1.81, Zn +0.13.", "At another element's site that isn't called unsure, a coarser mesh of k-points may change the gradient by up to a quarter, or by 0.04 × 10²¹ V/m² where it is small.", "The remaining notes are on the crystal's structure and ground state.", "Another structure of this formula, one from our own calculations in space group R-3m, lies 8 meV per atom below the crystal."]}, "run_times": {"this_property": ["r²SCAN single point with electric field gradients, 2 runs (8 atoms, spin-polarised): 38 s (1,936 k-points) and 71 s (4,356 k-points) on 16 vCPUs (AMD EPYC)."]}}